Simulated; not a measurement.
{"formula": "Sc4FeIr3", "space_group": "I4/mmm", "property": "magnetic moments under pressure", "method": {"name": "r²SCAN, from cells of slightly less and more volume with the shape and atoms relaxed, at 0 K", "program": "dft", "known_error": "In our tests of r²SCAN on three strongly magnetic metals, the net moment's fall with pressure was within 12% of the measured one in two of them, but three times too small in YFe₂, and in 29 crystals whose d ln m/d ln V was 1 or more, another meta-GGA found no magnetic order in half, and typically differed by a factor of two in the rest."}, "notes": ["The values leave out spin–orbit coupling.", "The remaining notes are on the crystal's structure and ground state.", "r²SCAN puts the magnetic metals Cr, Fe and Co too low in energy beside many of their compounds, so one that has been made can seem unstable, most of all where that element is among its competing phases.", "r²SCAN can give a metal moments that are too large, or that the real one lacks, and can choose the wrong order."], "structure": {"cell": {"a": 4.484, "c": 13.204}, "sites": [["Sc", "8g", 0, 0.5, 0.1259], ["Fe", "2a", 0, 0, 0], ["Ir", "2b", 0, 0, 0.5], ["Ir", "4e", 0, 0, 0.2492]], "relaxed_in": "r²SCAN", "starting_structure": "a calculated one from the Alexandria database"}, "values": {"log_moment_slope_with_log_volume": 1.1, "hydrostatic_bulk_modulus_GPa": 154}, "ground_state": {"method": "r²SCAN", "program": "dft", "energy_above_hull_meV_per_atom": 48, "magnetic_order": "antiferromagnetic"}, "notes_on_the_results": {"notes": ["With 2% less and more volume (steps of 0.02 in ln V), and the shape and atoms relaxed, in the same magnetic order, the pressure changes by +3.22 and −2.94 GPa, which is a bulk modulus of 154 GPa. Each 1% of volume changes a by 0.32% and c by 0.35%.", "The integral of the spin density's size, which is 0.42 μB per atom, changes by −2.18% when squeezed and by +2.22% when stretched, so d ln m/d ln V is 1.10."]}, "run_times": {"this_property": ["r²SCAN relaxation in a fixed cell, 6 runs (16 atoms, 320 k-points, spin-polarised): from 48 s (1 step) to 9.7 min (3 steps) on 16 vCPUs (Intel Xeon), summing to 15 min."]}}